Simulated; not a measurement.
{"formula": "WRu6Al5", "space_group": "Cmmm", "property": "plasma frequency and Fermi velocity", "method": {"name": "r²SCAN", "program": "Our DFT code and BoltzTraP2 26.3.1", "known_error": "In our tests on 28 metals, its plasma frequencies missed the measured ones by 13% in the median and were mostly too high, most of all in the magnets Fe and FeSn, at 1.7 and 2.6 times the measured."}, "notes": ["BoltzTraP2 interpolated the bands from 10912 irreducible k-points. The sums over the Fermi surface are at 300 K, without spin–orbit coupling. The plasma frequency is Drude's, unscreened. All electrons are taken to have one mean free path λ, which isn't calculated. Correlations that make electrons heavier are left out."], "values": {"plasma_frequency_eV": 4.52, "rms_fermi_velocity_1e5_m_per_s": 4.34, "resistivity_times_mean_free_path_1e-16_ohm_m2": 12.6, "lowest_plasma_frequency_eV": 4.25, "highest_plasma_frequency_eV": 4.67, "resistivity_times_mean_free_path_along_best_axis_1e-16_ohm_m2": 12.0, "resistivity_times_mean_free_path_along_worst_axis_1e-16_ohm_m2": 13.4}, "structure": {"cell": {"a": 4.251, "b": 12.709, "c": 6.013}, "sites": [["W", "2a", 0, 0, 0], ["Ru", "4l", 0, 0.5, 0.2513], ["Ru", "8n", 0, 0.1666, 0.2513], ["Al", "2d", 0, 0, 0.5], ["Al", "4i", 0, 0.332, 0], ["Al", "4j", 0, 0.3344, 0.5]], "relaxed_in": "r²SCAN", "starting_structure": "a calculated one from the Alexandria database"}, "ground_state": {"method": "r²SCAN", "program": "our DFT code", "energy_above_hull_meV_per_atom": 0, "magnetic_order": "none"}, "repeats": [{"of": "a sum over the Fermi surface", "report": ["Fermi surface at 300 K, on the structure that our DFT code relaxed, by BoltzTraP2 on VASP's bands in r²SCAN without spin–orbit coupling.", "The plasma frequency is 4.63 eV along a, 4.59 along c and 4.18 along b, with a root mean square of 4.47. The root-mean-square velocity is 4.29 × 10⁵ m/s. On its own k-mesh and at 300 K, this sum has 0.56 states per eV and atom at the Fermi level.", "With one mean free path for all electrons, the resistivity times that path is 12.0 × 10⁻¹⁶ Ω m² along c, 12.4 along a and 13.7 along b, with a harmonic mean of 12.6.", "Each run chooses its own uniform k-mesh, which here has 28,350 points, so part of any difference from another run may be the mesh's."], "run_times": {"this_calculation": ["BoltzTraP2, band interpolation and Boltzmann transport, 4 runs (12 atoms, 7 bands): from 6 s (220 irreducible k-points) to 22 s (1,463 irreducible k-points) on 4 vCPUs (AMD EPYC), summing to 43 s.", "BoltzTraP2, band interpolation and Boltzmann transport (12 atoms, 7 bands, 4,048 irreducible k-points): 53 s on 32 vCPUs (AMD EPYC)."]}}], "notes_on_the_results": {"notes": ["The plasma frequency is 4.67 eV along a, 4.62 along c and 4.25 along b, with a root mean square of 4.52. On their own k-mesh, these sums have 0.56 states per eV and atom at the Fermi level.", "The resistivity times λ is 12.0 × 10⁻¹⁶ Ω m² along c, 12.3 along a and 13.4 along b, with a harmonic mean of 12.6."]}, "run_times": {"this_property": ["Our DFT code, r²SCAN single point with band energies, 23 runs (12 atoms, 270 k-points): from 8 s (bands at 88 k-points) to 34 s (bands at 1,212 k-points) on 16 vCPUs (AMD EPYC), summing to 7.9 min.", "BoltzTraP2, band interpolation and Boltzmann transport, 4 runs (12 atoms, 7 bands): from 7 s (516 irreducible k-points) to 15 s (1,463 irreducible k-points) on 4 vCPUs (AMD EPYC), summing to 41 s.", "BoltzTraP2, band interpolation and Boltzmann transport, 2 runs (12 atoms, 7 bands): 55 s (4,048 irreducible k-points) and 6.7 min (10,912 irreducible k-points) on 32 vCPUs (Intel Xeon).", "Together these used 6.2 vCPU-hours."]}}